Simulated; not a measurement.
{"formula": "GaTeCl", "space_group": "Pnnm", "property": "point defect", "of": {"defect": "Ga vacancy"}, "method": {"name": "r²SCAN+rVV10 supercell at one k-point, searched from several starting structures in PBEsol, corrected for its size, and set against HSE06's band edges", "program": "VASP 6.6.1, with our DFT code for the band edges and the permittivity, and pydefect 0.10.1 for the correction"}, "notes": ["Charges from +3 to −3 were calculated, in a supercell of 48 atoms whose images lie 10.0 Å apart. There, at one mean-value k-point, away from Γ, VASP relaxed 37 defect structures with PBEsol, and then, with r²SCAN+rVV10, the best at each charge that the defect held. A relaxation stops, often at its first step in the second functional, once it is predicted to gain under 4 meV more in the first or 8 meV in the second, and that gain is counted. One that runs out of steps may have up to 50 meV left. The size correction (after Kumagai and Oba) uses a static permittivity of 5.5 to 11.6 by axis.", "At a charge of −1 or above, the vacancy's holes can bond the anions around it in many ways. So further starting structures brought those anions together, or moved one towards the empty site. The most promising new structures, if any, were also relaxed in r²SCAN+rVV10, and count where it finds them clearly lower. A still lower one isn't ruled out.", "The remaining notes are on the crystal's structure and ground state.", "The gap in r²SCAN+rVV10 is typically 20 to 30% too narrow, by our tests.", "With spin–orbit coupling a gap in r²SCAN+rVV10 is usually too narrow, so it needn't be nearer the real one than the gap without."], "caution": "Some of these results are doubtful; see the notes after them.", "structure": {"cell": {"a": 5.847, "b": 14.401, "c": 4.086}, "sites": [["Ga", "4g", 0.0168, 0.1875, 0], ["Te", "4g", 0.2417, 0.3455, 0], ["Cl", "4g", 0.2622, 0.0727, 0]], "relaxed_in": "r²SCAN+rVV10", "starting_structure": "a measured one from the Crystallography Open Database"}, "values": {"host_band_gap_eV": 3.03, "stable_charges": [1, 0, -1, -2, -3], "further_charges_may_be_stable": true, "transition_levels": [{"charges": "+1/0", "above_valence_band_eV": 0.54, "below_conduction_band_eV": 2.49}, {"charges": "0/-1", "above_valence_band_eV": 1.27, "below_conduction_band_eV": 1.75}, {"charges": "-1/-2", "above_valence_band_eV": 2.08, "below_conduction_band_eV": 0.95}, {"charges": "-2/-3", "above_valence_band_eV": 2.16, "below_conduction_band_eV": 0.87}], "formation_energy_with_fermi_level_at_valence_band_top_eV": {"+2": null, "+1": 1.58, "0": null, "-1": 3.39, "-2": 5.47, "-3": 7.63}, "formation_energy_with_fermi_level_in_mid_gap_eV": 1.88, "growth_for_these_energies": {"favours_the_defect": "most", "chemical_potentials_from_elements_at_0_K_eV": {"Ga": -1.21}, "in_equilibrium_with": ["elemental Te", "solid GaCl₃ (structure by analogy)"]}, "opposite_growth": {"chemical_potentials_from_elements_at_0_K_eV": {"Ga": -0.28}, "in_equilibrium_with": ["solid Ga₃Te₃Cl from the Materials Project", "solid GaCl₂ (structure by analogy)"], "adds_to_formation_energy_eV": 0.93}, "unpaired_electrons": {"+1": 0, "0": null, "-1": 0, "-2": 1, "-3": 0}}, "ground_state": {"method": "r²SCAN+rVV10", "program": "our DFT code", "energy_above_hull_meV_per_atom": 0, "magnetic_order": "none"}, "notes_on_the_results": {"notes": ["Aligned by the mean electrostatic potential, HSE06's valence-band top lies 0.25 eV below r²SCAN+rVV10's, and its conduction-band bottom 0.26 eV above r²SCAN+rVV10's, whose gap is 2.52 eV with the supercell's settings. These values leave out spin–orbit coupling, which narrows the ground state's gap by 0.16 eV. Unless it is said below, a deep level stays put while those edges move, so its depth changes by that edge's shift.", "At a charge of −3, its nearest Cl (at first 2.19 Å away) moves about 0.45 Å outwards, and its 3 nearest Te (at first 2.64 Å away) move about 0.25 Å inwards. At a charge of −2, with one unpaired electron and 70% of the atoms' spin on two Te, its nearest Cl (at first 2.19 Å away) moves about 0.3 Å outwards, and its 3 nearest Te (at first 2.64 Å away) move about 0.45 Å inwards. At a charge of −1, its nearest Cl (at first 2.19 Å away) moves about 0.4 Å inwards, and its 3 nearest Te (at first 2.64 Å away) move by 0.1 to 0.8 Å inwards, and one Cl and one Te have formed a bond of 2.37 Å. At a charge of 0, with one unpaired electron and 79% of the atoms' spin on two Te, its nearest Cl (at first 2.19 Å away) moves about 0.45 Å inwards, and its 3 nearest Te (at first 2.64 Å away) move by 0.1 to 0.6 Å inwards, and one Cl and one Te have formed a bond of 2.36 Å. At a charge of +1, one Cl atom nearby moves 1.7 Å, and then has 1 Te at 2.45 Å, while one other Cl atom moves 0.9 Å towards the site, and 4 atoms have between them formed 1 Cl–Te bond of 2.45 Å and 1 Te–Te bond of 2.94 Å.", "Where this defect's charge is +3, an atom has left its site, or a carrier lies some way off, so the defect has no clear centre. The size correction's point charge is then put at whichever of several places, among the defect's parts, makes the correction largest. One point charge describes so extended a defect only roughly, so that energy and its levels are less sure.", "With the Fermi level at the valence-band top, Te on Ga's site and a distant vacancy of Te together cost 1.3 eV less, so there this vacancy may turn into such a pair.", "Cl₂ is taken as no richer than at 1000 K and 1 bar, and all else is at 0 K. With the Fermi level near enough to the conduction-band bottom its energy is below zero, so it would form until it had pushed the Fermi level back.", "The size correction reaches 1.9 eV, so the energy at a charge of −3 is less sure. The charge −2 is stable by only 0.04 eV, which is within this method's error, so it may not be stable at all. Only the nearest neighbours are listed, so longer bonds may be left out. HSE06 often makes so wide a gap too narrow, by a few tenths of an eV or, in the widest, by over 2 eV, so levels may lie further from one edge or both than is given, and one just inside the true gap may be missed. The edges' error also passes into the formation energies of charged states, and of those with a shallow or localised carrier.", "At one or more charges, the potentials at the distant atoms, on which the correction for the supercell's size is aligned, disagree among themselves. So that correction is unusually uncertain there, and the values that it's likeliest to spoil aren't given.", "At some charges this defect may be lower with a carrier that traps itself beside it, since such a trap wasn't sought at every charge. So the values that this is likeliest to change aren't given, and the others are for the structures that were found.", "The remaining notes are on the crystal's structure and ground state.", "Learned potentials relaxed some other structures of this formula and put them higher, and DFT didn't calculate them, so one may still be lower."], "on_the_method": {"known_error": "This sort of defect wasn't checked systematically, but donors' levels deeper than 0.1 eV were 0.4 eV from measured ones on average, and anion vacancies' 0.6 eV; formation energies were 0.5 eV off for Schottky and Frenkel pairs, nearly all in halides, and a like calculation of neutral oxygen vacancies was 0.8 eV off."}}, "run_times": {"this_property": ["Our DFT code, r²SCAN single point, 2 runs (12 atoms): 10 s (24 k-points) and 18 s (112 k-points) on 4 vCPUs (AMD EPYC).", "Our DFT code, r²SCAN single point with band energies (12 atoms, 24 k-points, bands at 58 k-points): 9 s on 16 vCPUs (AMD EPYC).", "Our DFT code, r²SCAN single point with band energies, 2 runs (12 atoms, 24 k-points): 8 s (bands at 7 k-points) and 17 s (bands at 27 k-points) on 4 vCPUs (AMD EPYC).", "Our DFT code, HSE06 single point with band energies (12 atoms, 24 k-points, bands at 2 k-points): 72 s on 16 vCPUs (AMD EPYC).", "Our DFT code, r²SCAN single point with band energies (12 atoms, 64 k-points, bands at 4 k-points): 17 s on 4 vCPUs (Intel Xeon).", "Our DFT code, r²SCAN DFPT Γ-point phonons, permittivity and Born charges with their ground state (12 atoms, 48 k-points, 210-point k-mesh for the density and further k-points of its own for the field's response): 1.7 min on 16 vCPUs (AMD EPYC).", "pydefect, finite-size charge corrections, 44 runs: 2 to 4 s each on 4 vCPUs, summing to 1.9 min.", "Its runs, timed or not, include those on the perfect crystal, and any on an element, but not those behind its hull of competing phases."]}}